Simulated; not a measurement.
{"fragment": "RhCl(CO)", "formula": "RhCOCl", "face": "Rh(211)", "about": "Part of a network of reactions for the thermal atomic layer deposition of Rh on itself. The slab was cut from the crystal at rev-vdW-DF2's lattice (a = 3.811 Å), and is 8.4 Å thick, with its lowest 50% of atoms held. It has (111) terraces three atoms wide, between (100) steps. In rev-vdW-DF2's tests of this slab with Cl, CO and an adatom, a finer k-mesh than the energies' moved an energy of adsorption by up to 0.02 eV (1.3%), a wider cell (where the site was the same) by 0.006 eV (0.4%), and more held layers by 0.03 eV (1.7%), where the percentages are of those energies' mean size. The clean slab has no moment in rev-vdW-DF2, but r²SCAN+rVV10 has a magnetic state that is 2 meV an atom lower, which isn't used.", "method": "Plane-wave PAW DFT. rev-vdW-DF2 made the structures and vibrations, from starts that learned potentials proposed, and r²SCAN+rVV10, optB88-vdW and RPBE are single points on those structures. optB88-vdW is close kin to rev-vdW-DF2, so their agreement shows little, and RPBE has no dispersion, so it binds large fragments too weakly. A star marks what is adsorbed. Each fragment is alone in its cell on a clean face, where a film that grows is crowded and rough. Energies are electronic, with no zero-point energy unless they say so. The slab is Rh72, with its lowest 36 atoms held, in a cell of 1.07 nm² by 25 Å, with a dipole correction. Its k-mesh is 2×2 shifted for structures and 3×3 for energies, which are extrapolated from a Gaussian smearing of 0.2 eV. Each energy had a search for lower electronic states. rev-vdW-DF2's also tested for a magnet, and the other methods have spin only where it found one. Free molecules and solids were relaxed in rev-vdW-DF2 too, in cells and meshes of their own, and each method has one cutoff for them and the slab. Atoms count as bonded within 1.22 times the sum of their covalent radii plus 0.1 Å, and hollows of different stacking aren't told apart. Wavenumbers are with the slab held still, so by the reduced mass the stretch of a bond to one of its atoms is too low, by up to about half where that atom is much the lighter.", "search": "The learned potential PET-MAD relaxed 112 starts, which were made by docking it at random sites. It then tried 64 changes to the lowest. Another learned potential relaxed 144 more starts. DFT relaxed 5 of the proposed structures.", "known_errors": ["Against 9 binding energies of H, O and small molecules on Ru, Rh and Ir, derived from measurements, the mean absolute error was 0.33 eV (29% of the mean size) in rev-vdW-DF2, 0.49 (43%) in r²SCAN+rVV10, 0.33 (29%) in optB88-vdW and 0.29 (25%) in RPBE. In rev-vdW-DF2, all of them were too strong. RPBE's error is mostly that of NH₃ and two alkanes, which it binds too weakly or not at all. In rev-vdW-DF2, 7 differences between them of over 0.2 eV (0.61 on average) were 25% off, and 100% had the right sign. So rev-vdW-DF2 missed our pass mark (0.2 eV and 25%, with differences under 50% off and 85% right in sign). Trends between faces are barely tested. No measured case had a halogen, a precursor or a large ligand, or was on Mo or a compound.", "In all 26 whole reactions that were checked against tabulated enthalpies (of metal halides, carbonyls and RuO₄), all four methods put the way from the gaseous precursor to the film too far uphill, by a mean 1.6 to 1.9 eV a molecule (47% to 57% of the mean size). Their spread doesn't show this error, and how it's shared among the steps is unknown.", "A random 75 early fragments were searched again, about three times as hard and from another seed. In rev-vdW-DF2 that found a state over 0.1 eV lower (3% of a mean formation energy) in 6 of them, by at most 0.8 eV. The larger ones among them had had about 50 to 65 starts on PET-MAD, where later ones have 112."], "first_starts_that_became_something_else_on_PET-MAD": {"Rh(CO)* + Cl*": 11}, "formation_energy_eV": {"reaction": "Rh(solid) + CH4(g) + H2O(g) + HCl(g) → RhCl(CO)* + 3.5 H2(g)", "rev-vdW-DF2": -0.44, "r²SCAN+rVV10": -0.54, "optB88-vdW": -0.52, "RPBE": 0.43, "range": "0.97 eV, 201% of their mean size (0.10 eV without RPBE)", "signs": "differ, but only by RPBE's"}, "in_rev-vdW-DF2": {"bonded": "Rh to 5 Rh; C to 1 Rh; Cl to 2 Rh", "bonds_to_the_slab_Å": {"Rh1–Rh(s)": [2.59, 2.59, 2.61, 2.72, 2.72], "C2–Rh(s)": [2.01], "Cl4–Rh(s)": [2.43, 2.43]}, "own_bonds_Å": {"Rh1–C2": 1.98, "C2–O3": 1.18, "Rh1–Cl4": 2.42}, "bader_charge_e": -0.45, "bader_charges_e": {"Rh1": 0.21, "C2": 0.81, "O3": -1.09, "Cl4": -0.39}, "work_function_eV": {"clean": 5.15, "with_it": 5.4}, "d_band_centre_of_the_bonded_atoms_when_clean_eV": -1.76, "largest_move_of_a_slab_atom_Å": 0.18, "wavenumbers_cm-1": "35 103 109 129 131 182 199 251 348 370 419 1794", "poses_and_their_eV_above_it_on_the_structures_mesh": [["Rh to 5 Rh; C to 1 Rh; Cl to 2 Rh", 0.0], ["Rh to 5 Rh; C to 1 Rh; Cl to 1 Rh", 0.13], ["Rh to 5 Rh; C to 2 Rh; Cl to 1 Rh", 0.18], ["Rh to 4 Rh; C to 1 Rh; Cl to 2 Rh", 0.21], ["Rh to 5 Rh; Cl to 2 Rh", 0.21]], "structure_Å": "Rh1 0.00 0.00 0.78; C2 1.18 1.45 1.43; O3 1.55 1.89 2.46; Cl4 -1.31 -1.60 2.05; Rh(s) -1.05 0.91 -1.40; Rh(s) 1.10 -0.84 -1.40; Rh(s) 1.42 1.74 -0.55; Rh(s) -0.33 -2.60 0.06; Rh(s) -2.49 -0.84 0.06"}, "run_times": ["a search for a fragment's poses with the learned potential PET-MAD (76 atoms): 714 s on 16 vCPUs (AMD EPYC).", "relaxations with a learned potential, and not DFT (76 atoms): 25 s on one shared H100.", "rev-vdW-DF2 relaxation of a slab, 6 runs (72 to 76 atoms): 34 to 581 s each on 16 vCPUs (AMD EPYC, Intel Xeon).", "rev-vdW-DF2 single point on a slab, with a search for lower electronic states, 3 runs (72 to 76 atoms): 25 to 411 s each on 16 vCPUs (AMD EPYC).", "r²SCAN+rVV10 single point on a slab, with a search for lower electronic states, 2 runs (72 to 76 atoms): 122 to 147 s each on 16 vCPUs (AMD EPYC).", "optB88-vdW single point on a slab, with a search for lower electronic states, 2 runs (72 to 76 atoms): 38 to 148 s each on 16 vCPUs (AMD EPYC, Intel Xeon).", "RPBE single point on a slab, with a search for lower electronic states, 2 runs (72 to 76 atoms): 29 to 49 s each on 16 vCPUs (AMD EPYC).", "rev-vdW-DF2 force constants of an adsorbate by finite differences in the DFT code (76 atoms): 553 s on 16 vCPUs (AMD EPYC)."]}